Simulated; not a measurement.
{"formula": "C10H14GeN6O4", "space_group": "C2/c", "property": "effective masses", "method": {"name": "r²SCAN+rVV10 without spin–orbit coupling or phonons, as the bare bands' conductivity masses, averaged over each edge's carriers at 300 K", "program": "The DFT code and BoltzTraP2 26.3.1"}, "notes": ["A carrier's mass is the harmonic mean over directions.", "The distance to the next band is the least at one k-point, among the states within 0.1 eV of the edge.", "Values are capped at 50 mₑ. A heavier mass is only rough, and the interpolation's noise can make it far too light.", "Coordinates of k are in the reciprocal axes of the conventional cell.", "The remaining notes are on the crystal's structure and ground state.", "r²SCAN makes azides too stable beside N₂. So an azide can seem stable though the real one would release energy by giving off N₂.", "In a crystal of molecules, the gap in r²SCAN+rVV10 was typically 35 to 45% narrower than by G₀W₀ in our tests."], "structure": {"cell": {"a": 9.277, "b": 12.392, "c": 12.044, "beta": 92.37}, "sites": [["Ge", "4e", 0, 0.2248, 0.25], ["C", "8f", 0.0916, 0.3398, 0.6048], ["C", "8f", 0.1599, 0.0485, 0.1631], ["C", "8f", 0.1616, 0.0435, 0.5841], ["C", "8f", 0.2203, 0.3524, 0.6815], ["C", "8f", 0.2297, 0.4382, 0.7559], ["O", "8f", 0.0515, 0.1127, 0.1496], ["O", "8f", 0.1838, 0.2227, 0.3258], ["N", "8f", 0.0592, 0.3344, 0.147], ["N", "8f", 0.1839, 0.3311, 0.1216], ["N", "8f", 0.1991, 0.1668, 0.9043], ["H", "8f", 0.0141, 0.2857, 0.6425], ["H", "8f", 0.0378, 0.4168, 0.5891], ["H", "8f", 0.0616, 0.0896, 0.5898], ["H", "8f", 0.1208, 0.3027, 0.5269], ["H", "8f", 0.1433, 0.4969, 0.7527], ["H", "8f", 0.1614, 0.0122, 0.4992], ["H", "8f", 0.254, 0.0959, 0.6002]], "relaxed_in": "r²SCAN+rVV10", "starting_structure": "a measured one from the Crystallography Open Database"}, "values": {"electron_mass_mₑ": 3.5, "electron_masses_by_direction_mₑ": {"at 11° from the normal to the ab plane": 1.8, "at 11° from a": 3.7, "along b": 32}, "electron_density_of_states_mass_mₑ": 5.7, "effective_density_of_conduction_states_at_300_K_per_cm3": 3.4e+20, "conduction_bottom_at": "near k = (0.42, 0, 0.11)", "distance_to_the_next_conduction_band_eV": 0.07, "hole_mass_mₑ": 7.2, "hole_masses_by_direction_mₑ": {"along [10−1]": 2.6, "along b": 41, "at 15° from [101]": "over 50"}, "hole_density_of_states_mass_mₑ": 9.5, "effective_density_of_valence_states_at_300_K_per_cm3": 7.3e+20, "valence_top_at": "zone-boundary point k = (0, 1, 0)", "distance_to_the_next_valence_band_eV": 0.0}, "ground_state": {"method": "r²SCAN+rVV10", "program": "dft", "energy_above_hull_meV_per_atom": 299, "magnetic_order": "none"}, "notes_on_the_results": {"notes": ["Holes, whose edge lies at the zone-boundary point k = (0, 1, 0): 2.64 mₑ along [10−1], 41.4 along b and 88 at 15° from [101], with a harmonic mean of 7.24. Their density-of-states mass, with all bands and valleys, is 9.45 mₑ. At the edge's own wavevector, the next band lies 0.16 eV lower. Among the states within 0.1 eV of the edge, that vertical distance falls to zero."], "on_the_method": {"known_error": "We have no test on crystals of molecules or on bands as narrow as its electrons' and holes', whose masses depend strongly on the functional, and whose real carriers often hop as small polarons."}}, "run_times": {"this_property": ["r²SCAN+rVV10 single point with band energies, 6 runs (70 atoms, 18 k-points): from 8 s (bands at 1 k-point) to 67 s (bands at 320 k-points) on 16 vCPUs, summing to 3.5 min.", "BoltzTraP2, band interpolation and Boltzmann transport (70 atoms, 11 bands, 483 irreducible k-points): 5 s on 4 vCPUs (AMD EPYC).", "Together these used 56 vCPU-minutes."]}}